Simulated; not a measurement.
{"property": "adsorption energy", "adsorbate": "HNMe2", "adsorbate_name": "dimethylamine", "adsorbate_formula": "C2H7N", "surface": "a free monolayer of MoS₂", "series": ["Adsorption of ammonia and the methylamines on a free monolayer of MoS₂, changing the number of methyl groups", "Adsorption of the secondary amines on a free monolayer of MoS₂, changing the alkyl groups", "Adsorption of HNMe2 on layered materials, changing the material"], "definition": "The energy of the slab with one adsorbate, less those of the relaxed clean slab and the free adsorbate, so that a negative one means binding. It has no zero-point, thermal or spin–orbit term.", "method": "Plane-wave PAW DFT, with a dipole correction and Gaussian smearing of 0.01 eV, extrapolated to none. r²SCAN+rVV10 relaxed the slabs at a cutoff of 570 eV with a shifted 2×2 mesh. rev-vdW-DF2, RPBE-D3, HSE06-D3 and ωB97M-V are self-consistent single points on those structures, at 510 eV (570 for ωB97M-V). D3 is the dftd3 library's, with zero damping for RPBE and Becke–Johnson damping for HSE06. The free adsorbate is in a box, at Γ, relaxed from a conformer that the learned potential OrbMol chose. The DFT code's cutoffs are the middle of a smooth edge, and its single points have its search for lower electronic states. The slab's runs have no spin, and that with the adsorbate was tested for a magnetic state.", "slab": "The sheet has the bulk crystal's lattice, and one atom is held so that it can't drift. Its cell has 32 S and 16 Mo, and one adsorbate on one side, which is 0.72 per nm².", "search": "The learned potential PET-MAD with D3 proposed poses from 80 starts and 48 further moves. DFT took a few steps in 10 trials, and went on to relax 4. The search was for the whole molecule, and didn't look for its reactions, whose products may lie much lower. Starts were put in contact, so a barrier may lie between the gas and a structure here.", "known_errors": "Against 9 measured energies of hydrocarbons, N₂ and CO on graphite or graphene, r²SCAN+rVV10 passed our check. It missed them by 0.01 eV on average (3% of their mean), and changes between like cases by 0.02 eV (7%). The other methods' errors in the energies were 6% in rev-vdW-DF2 and 6% in RPBE-D3. No other layered crystal was checked, so this case counts as unchecked. In 76 adsorptions of molecules on silicon and, less often, its oxide and nitride, mostly weak ones, the mean differences from our values corrected to CCSD(T) were 8% (0.05 eV) for r²SCAN+rVV10, 10% for rev-vdW-DF2, 12% for ωB97M-V, 15% for RPBE-D3 and 17% for HSE06-D3. In 70 random cases, two searches that were at least as thorough as this one differed by over 0.05 eV in five (by up to 1.2 eV, or about 50%), and in a sixth only one of them found a minimum with the molecule whole. So a lower structure is missed in a few per cent or more. In 25 cases, 1.3 to 2 times the area moved the energy by 0.02 eV on average (1%), and 0.19 at most. In 27 cases on nine crystalline faces, a slab half as thick again moved it by 0.01 eV on average (1%) and 0.08 at most, but on rutile TiO₂(110) the thickness moved it by up to 0.3 eV (12%).", "adsorption_energy_eV": {"r²SCAN+rVV10": -0.39, "rev-vdW-DF2": -0.39, "RPBE-D3": -0.39, "HSE06-D3": -0.46, "ωB97M-V": -0.43}, "agreement": "The 5 functionals agree on the sign. They span 0.07 eV, or 18% of r²SCAN+rVV10's value.", "in_r²SCAN+rVV10": {"geometry": {"about": "A bond here is a distance within 0.4 Å of the sum of two covalent radii, or 0.3 Å with H.", "binding": "No atom of it is within bonding distance of the surface, and it has no ordinary hydrogen bond.", "pair_that_comes_nearest_to_a_bond_ang": {"adsorbate N to surface S": 3.15}, "height_of_its_lowest_N_over_the_outermost_S_ang": 2.64, "largest_move_in_the_slab_but_for_H_ang": {"Mo": 0.01}, "shortest_distance_to_its_periodic_images_ang": 8.52}, "parts_of_the_energy_eV": {"straining_the_slab": 0.0, "straining_the_adsorbate": 0.0, "joining_the_two_in_those_shapes": -0.39}, "rVV10's_term_within_the_whole_eV": -0.24, "bader_charges_e": {"net_on_the_adsorbate's_atoms": 0.05}, "dipole_of_the_free_adsorbate_debye": 0.97, "shift_of_the_vacuum_level_on_adsorption_eV": -0.39, "structure": {"about": "In Å, from the slab's nearest atom, with z along the outward normal.", "cell_ang": [[12.693, 0.0, 0.0], [-6.346, 10.992, 0.0], [0.0, 0.0, 24.0]], "adsorbate": ["C -2.84 -1.59 3.17", "N -1.70 -0.85 2.64", "C -1.62 0.50 3.16", "H -2.83 -2.61 2.78", "H -2.86 -1.63 4.27", "H -3.76 -1.11 2.83", "H -0.84 -1.36 2.83", "H -0.72 0.99 2.79", "H -1.60 0.54 4.26", "H -2.48 1.07 2.82"], "nearest_atoms_of_the_slab": ["S 0.00 0.00 0.00", "S -1.59 -2.75 0.00", "S -3.18 0.00 0.00", "S -4.77 -2.75 0.00", "S -1.59 2.75 0.00", "S 1.58 -2.75 0.00", "S -6.35 0.00 0.00", "S -4.77 2.74 0.00", "S 1.58 2.75 0.00", "S -3.18 -5.50 0.00"]}}, "orbital_levels_from_the_vacuum_eV": {"about": "A thin slab's edges differ from a thick crystal's, and may be those of either face. An empty level within 1.2 eV of the vacuum is left out.", "r²SCAN+rVV10": {"clean_slab_over_the_whole_zone": {"highest_filled": -6.16, "lowest_empty": -4.4}, "free_adsorbate": {"highest_filled": -5.28}, "clean_slab_on_the_mesh": {"highest_filled": -6.19, "lowest_empty": -4.34}, "with_the_adsorbate_on_the_mesh": {"highest_filled": -5.49, "lowest_empty": -3.95, "shares_of_those_on_the_adsorbate": [0.83, 0.0]}}, "HSE06": {"clean_slab_over_the_whole_zone": {"highest_filled": -6.38, "lowest_empty": -4.23}, "free_adsorbate": {"highest_filled": -6.07}, "clean_slab_on_the_mesh": {"highest_filled": -6.44, "lowest_empty": -4.16}, "with_the_adsorbate_on_the_mesh": {"highest_filled": -6.02, "lowest_empty": -3.81, "shares_of_those_on_the_adsorbate": [0.38, 0.0]}}}, "runs_below": "They are those on the slab with its adsorbate, and any that ran out of memory. The references' had like inputs, and are left out with their warnings. The first steps were stopped after six on purpose, which the DFT code can call a failure.", "run_times": ["search for poses with the learned potential PET-MAD-S 1.6.0 and D3 (58 atoms): 588 s on 16 vCPUs (AMD EPYC).", "r²SCAN+rVV10 first steps from several poses in the DFT code, 3 runs (58 atoms): 363 to 794 s each on 8 vCPUs (AMD EPYC).", "r²SCAN+rVV10 relaxation, 3 runs (58 atoms): 62 to 552 s each on 8 vCPUs (AMD EPYC).", "r²SCAN+rVV10 single point, 2 runs (58 atoms): 678 to 888 s each on 8 vCPUs (AMD EPYC).", "rev-vdW-DF2 and RPBE single points (58 atoms): 75 s on 8 vCPUs (AMD EPYC).", "HSE06 single point (58 atoms): 22 s on one H100.", "ωB97M-V single point (58 atoms): 45 s on one H200."]}